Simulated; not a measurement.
{"formula": "C19H20O", "space_group": "Cmc2_1", "property": "spin–orbit splittings at the band edges", "method": {"name": "r²SCAN with spin–orbit coupling", "program": "dft", "known_error": "In our tests on 11 semiconductors with no atom heavier than tellurium, r²SCAN's split-off energies were typically 5% under the measured ones (in Carrier and Wei, arXiv:cond-mat/0403409), while its gaps are usually too narrow, and its spin splittings have had only one test against measurement (Sakano et al., arXiv:1205.3005)."}, "notes": ["The bands, and so the gap, were made self-consistent with spin–orbit coupling, with no atom moved.", "Coordinates of k are in the reciprocal axes of the conventional cell.", "The remaining notes are on the crystal's structure and ground state.", "In a crystal of molecules, the gap in r²SCAN+rVV10 was typically 35 to 45% narrower than by G₀W₀ in our tests."], "structure": {"cell": {"a": 13.526, "b": 14.812, "c": 7.113}, "sites": [["C", "4a", 0, 0.1376, 0], ["C", "4a", 0, 0.1933, 0.1802], ["C", "4a", 0, 0.1878, 0.8101], ["C", "4a", 0, 0.2919, 0.7933], ["C", "4a", 0, 0.3194, 0.5855], ["C", "8b", 0.0538, 0.394, 0.0352], ["C", "8b", 0.087, 0.3336, 0.8963], ["C", "8b", 0.092, 0.0769, 1.0014], ["C", "8b", 0.1211, 0.4402, 0.1473], ["C", "8b", 0.1871, 0.3198, 0.8663], ["C", "8b", 0.2215, 0.4259, 0.1174], ["C", "8b", 0.2546, 0.3668, 0.9782], ["H", "4a", 0, 0.147, 0.2999], ["H", "4a", 0, 0.3929, 0.5741], ["H", "8b", 0.0654, 0.2358, 0.1929], ["H", "8b", 0.0653, 0.2931, 0.5145], ["H", "8b", 0.0926, 0.0324, 0.8796], ["H", "8b", 0.0897, 0.0349, 0.127], ["H", "8b", 0.0968, 0.4861, 0.2567], ["H", "8b", 0.1603, 0.1164, 1.0032], ["H", "8b", 0.1666, 0.1427, 0.4582], ["H", "8b", 0.2129, 0.2733, 0.7588], ["H", "8b", 0.2255, 0.0387, 0.704], ["O", "4a", 0, 0.1428, 0.6672]], "relaxed_in": "r²SCAN+rVV10", "starting_structure": "a measured one from the Crystallography Open Database"}, "values": {"r²SCAN_gap_without_the_coupling_eV": 3.72, "r²SCAN_gap_with_the_coupling_eV": 3.72, "valence_top_at": "near k = (0.5, 0, 0.42)", "conduction_bottom_at": "near k = (0, 0.75, 0.46)", "valence_spin_splitting_meV": 0, "conduction_spin_splitting_meV": 0}, "ground_state": {"method": "r²SCAN+rVV10", "program": "dft", "energy_above_hull_meV_per_atom": 128, "magnetic_order": "none"}, "notes_on_the_results": {"notes": ["Without the coupling, neither edge is a threefold level that lies clear of the other bands, so no split-off energy is given.", "Spins at the valence edge: the band's two branches lie within 1 meV of each other. The edge is a valley away from the k-points at which time reversal makes them meet, so it has no linear coefficient.", "Spins at the conduction edge: the band's two branches lie within 1 meV of each other. The edge lies 0.112 Å⁻¹ from the zone-boundary point k = (0, 1, 0.5), where time reversal makes them meet, and 2.5 meV lower than the band there. That is more than the splitting, so the edge has been moved by something else, and no linear coefficient describes it.", "The remaining notes are on the crystal's structure and ground state.", "Its volume ends 7% smaller than in the measured structure from which it began. The calculation leaves out thermal and zero-point expansion."]}, "run_times": {"this_property": ["r²SCAN single point, 2 runs (80 atoms): 11 s (16 k-points) and 26 s (54 k-points) on 16 vCPUs (AMD EPYC).", "r²SCAN single point with band energies, 2 runs (80 atoms, 16 k-points): 16 s (bands at 28 k-points) and 32 s (bands at 41 k-points) on 16 vCPUs (AMD EPYC).", "r²SCAN+SOC single point with band energies (80 atoms, 16 k-points, with a search for the band edges over many further k-points): 2.7 min on 16 vCPUs (Intel Xeon).", "Together these used 65 vCPU-minutes."]}}